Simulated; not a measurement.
{"formula": "C18H32N4O4", "space_group": "P-1", "property": "band gap under pressure", "method": {"name": "r²SCAN+rVV10, from cells of slightly less and more volume with the shape and atoms relaxed, at 0 K", "program": "dft", "known_error": "In our tests of r²SCAN on nine mostly stiff crystals without moments, the gap's dE/d ln V was on average 1.0 eV from the measured one and its dE/dP 7 meV per GPa, though a soft crystal's error per GPa can be many times that."}, "notes": ["Its molecules, chains or layers are only weakly bound to one another, so the modulus, and any slope per GPa, is rough.", "The remaining notes are on the crystal's structure and ground state.", "In a crystal of molecules, the gap in r²SCAN+rVV10 was typically 35 to 45% narrower than by G₀W₀ in our tests."], "caution": "Some of these results are doubtful; see the notes after them.", "values": {"gap_slope_with_pressure_meV_per_GPa": -40.4, "gap_slope_with_log_volume_eV": 0.42, "least_direct_gap_slope_with_log_volume_eV": 0.36, "hydrostatic_bulk_modulus_GPa": 10.4}, "structure": {"cell": {"a": 5.858, "b": 7.195, "c": 12.085, "alpha": 72.76, "beta": 87.37, "gamma": 87.02}, "sites": [["C", "2i", -0.0096, 0.3439, 0.3256], ["C", "2i", 0.02, 0.7877, 0.0249], ["C", "2i", 0.1569, 0.9205, 0.9249], ["C", "2i", 0.2052, 0.1084, 0.9515], ["C", "2i", 0.2377, 0.301, 0.3643], ["C", "2i", 0.2606, 0.3278, 0.4837], ["C", "2i", 0.3434, 0.2448, 0.8553], ["C", "2i", 0.3164, 0.0938, 0.3667], ["C", "2i", 0.4269, 0.4606, 0.1736], ["H", "2i", 0.0252, 0.6683, 0.7615], ["H", "2i", 0.0142, 0.3467, -0.0054], ["H", "2i", 0.0599, 0.9554, 0.8455], ["H", "2i", 0.0677, 0.5097, 0.6737], ["H", "2i", 0.1221, 0.7604, 0.6156], ["H", "2i", 0.1185, 0.7478, 0.1041], ["H", "2i", 0.1507, 0.2298, 0.5479], ["H", "2i", 0.2117, 0.4771, 0.4825], ["H", "2i", 0.2164, 0.99, 0.4334], ["H", "2i", 0.3039, 0.0745, 0.0307], ["H", "2i", 0.3166, 0.8467, 0.9079], ["H", "2i", 0.2943, 0.0679, 0.2837], ["H", "2i", 0.4049, 0.3865, 0.9749], ["H", "2i", 0.436, 0.2956, 0.5127], ["H", "2i", 0.4592, 0.5475, 0.3138], ["H", "2i", 0.5033, 0.9335, 0.6124], ["O", "2i", 0.3698, 0.2284, 0.7573], ["O", "2i", 0.3467, 0.3546, 0.122], ["N", "2i", 0.3882, 0.4442, 0.2857], ["N", "2i", 0.4324, 0.3911, 0.8892]], "relaxed_in": "r²SCAN+rVV10", "starting_structure": "a measured one from the Crystallography Open Database"}, "ground_state": {"method": "r²SCAN+rVV10", "program": "dft", "energy_above_hull_meV_per_atom": 81, "band_gap_eV": 4.87, "magnetic_order": "none"}, "notes_on_the_results": {"notes": ["With 2% less and more volume (steps of 0.02 in ln V), and the shape and atoms relaxed, the pressure changes by +0.23 and −0.19 GPa, which is a bulk modulus of 10.4 GPa. Each 1% of volume changes a by 0.29%, b by 0.39% and c by 0.33%, and the angles too.", "The r²SCAN+rVV10 gap changes by −8 meV when squeezed and by +9 meV when stretched, so dE/d ln V is 0.42 eV and dE/dP is −40.4 meV per GPa.", "The least direct gap changes by −7 meV when squeezed and by +7 meV when stretched, so its dE/d ln V is 0.36 eV and its dE/dP is −34.5 meV per GPa.", "A slope of under 1 eV in the volume is within the method's error, so even its sign is unsure.", "The remaining notes are on the crystal's structure and ground state.", "Its volume ends 9% smaller than in the measured structure from which it began. The calculation leaves out thermal and zero-point expansion."]}, "run_times": {"this_property": ["r²SCAN+rVV10 relaxation in a fixed cell, 11 runs (58 atoms, 96 k-points): from 33 s (1 step) to 2.4 min (8 steps) on 16 vCPUs, summing to 14 min.", "r²SCAN+rVV10 single point with band energies, 3 runs (58 atoms, 24 k-points, bands at 43 k-points): 12 to 15 s each on 16 vCPUs, summing to 40 s.", "Together these used 3.9 vCPU-hours."]}}